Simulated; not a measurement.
{"formula": "AgCuS", "space_group": "Pnma", "property": "Pockels effect", "method": {"name": "the symmetry of the structure as r²SCAN relaxed it, within 0.03 Å", "program": "dft", "known_error": "It is exact for that structure, but the relaxation can lose a weak distortion, and can't find one that the starting structure's symmetry forbids."}, "notes": ["The remaining notes are on the crystal's structure and ground state.", "A measured crystal that otherwise matches it is reported with a distortion to a lower symmetry, which the calculated one lacks.", "r²SCAN puts Cu's and Ag's filled d levels too high, so such a compound's gap is typically 0.6 to 1.1 eV too narrow, and can close."], "values": {"largest_r_pm_per_V": 0.0, "largest_n3r_pm_per_V": 0.0, "largest_n3r_over_the_permittivity_along_the_field_pm_per_V": 0.0}, "structure": {"cell": {"a": 8.156, "b": 3.98, "c": 6.577}, "sites": [["Ag", "4c", 0.0127, 0.25, 0.1787], ["Cu", "4c", 0.24, 0.25, 0.8015], ["S", "4c", 0.2268, 0.25, 0.4519]], "relaxed_in": "r²SCAN", "starting_structure": "a measured one from the Crystallography Open Database"}, "ground_state": {"method": "r²SCAN", "program": "dft", "energy_above_hull_meV_per_atom": 17, "magnetic_order": "none"}, "notes_on_the_results": {"notes": ["It is zero, since the crystal has an inversion centre.", "The remaining notes are on the crystal's structure and ground state.", "The crystal's relaxation began in space group Pmc2_1 with 12 atoms in the primitive cell, and ended within 0.03 Å of the higher symmetry of space group Pnma."]}}